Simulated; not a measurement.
{"formula": "LaCr2Al20", "space_group": "Fd-3m", "property": "optical response and colour of a metal", "method": {"name": "r²SCAN", "program": "dft", "known_error": "In our tests on 21 metals, its reflectance near 633 nm missed the measured one by 4 percentage points in the median, but by 19 to 28 in copper, TiN and AuAl₂, and in an earlier test by 38 in VN."}, "notes": ["The spectrum is that of independent particles, without local fields or spin–orbit coupling. The free electrons' damping isn't calculated, but taken as 0.1 eV. The transitions between bands are smeared by 0.1 eV, and their lifetimes, which would smooth peaks and dips, are left out.", "A reflectance is a flat surface's at normal incidence, and the colour is that of its mirror reflection in daylight. They and ε are means over polarisations. The film is free-standing and has that mean ε, and the sunlight is AM1.5G. The sphere is far smaller than the wavelength, and a value for a range is a mean over photon energy. The dip is the lowest clear local minimum from 390 to 750 nm, and its place is only rough.", "These are the figures of the magnetic order that is given, and can change much with that order. The plasma energy and colour can be far off if the moments are false. r²SCAN misplaces the f levels of La, so the transitions from or to them are unreliable.", "The lowest plasmon is taken as the first energy at which ε₁ rises through zero with an ε₂ under 2, or under 5 if that zero is sharp. The strongest peak of energy loss can lie far higher. Over 8 eV ε₁ often grazes zero, so the plasmon can be many eV wide, and another zero could have counted. Its energy hasn't been tested against measurement.", "The remaining notes are on the crystal's structure and ground state.", "r²SCAN puts the magnetic metals Cr, Fe and Co too low in energy beside many of their compounds, so one that has been made can seem unstable, most of all where that element is among its competing phases.", "r²SCAN can give a metal moments that are too large, or that the real one lacks, and can choose the wrong order."], "values": {"unscreened_plasma_energy_of_free_electrons_eV": 3.0, "lowest_plasmon_eV": 15.99, "interband_onset_eV": null, "reflectance_percent": {"450 nm": 63, "550 nm": 70, "633 nm": 72, "650 nm": 73}, "permittivity_at_633_nm": {"ε1": -18, "ε2": 30}, "dip_in_reflectance": {"wavelength_nm": 440, "reflectance_percent": 63}, "interband_ε2": {"0.5 eV": 168, "0.75 eV": 135, "1 eV": 94, "1.25 eV": 58, "1.5 eV": 43, "2 eV": 29, "3 eV": 19, "5 eV": 7.1}, "plasmonic_quality_−ε1/ε2_at_633_nm": 0.61, "colour_CIELAB": {"L*": 87, "a*": 0, "b*": 5, "C*": 5}, "sunlight_absorbed_by_an_opaque_piece_percent": 26, "daylight_through_a_10_nm_film_percent": 15, "absorption_of_a_small_sphere_in_water_um2_per_um3": {"400 to 700 nm": 11, "700 to 1350 nm": 2.3}, "mean_interband_ε2_from_800_to_2500_nm": 94}, "structure": {"origin_choice": 2, "cell": {"a": 14.443}, "sites": [["La", "8a", 0.125, 0.125, 0.125], ["Cr", "16d", 0.5, 0.5, 0.5], ["Al", "16c", 0, 0, 0], ["Al", "48f", 0.4894, 0.125, 0.125], ["Al", "96g", 0.0579, 0.0579, 0.3277]], "relaxed_in": "r²SCAN", "starting_structure": "a measured one from the Crystallography Open Database"}, "ground_state": {"method": "r²SCAN", "program": "dft", "energy_above_hull_meV_per_atom": 4, "magnetic_order": "ferromagnetic"}, "notes_on_the_results": {"notes": ["With the transitions between bands, the lowest plasmon lies at 15.99 eV, where the mean ε₁ rises through zero and ε₂, with the free electrons' part, is 0.11.", "The mean ε₂ of the transitions between bands is already over 1 at 0.3 eV, the lowest energy that is looked at, so no onset is given. A clear window, in which it stays under 1 just above the plasmon, is looked for only where the plasmon lies under 5 eV.", "The absorption of a small sphere of it in water has no strong, clear peak between 0.5 and 5 eV, but rises to 48 μm² per μm³ by 5 eV. The sphere's plasmon needs ε₁ near −3.5 and a small ε₂."]}, "run_times": {"this_property": ["r²SCAN single point with independent-particle optics (46 atoms, 5×5×5 k-mesh, 267 empty bands, spin-polarised): 29 min on 16 vCPUs (AMD EPYC)."]}}